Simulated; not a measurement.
{"formula": "C7H5LaO7S", "space_group": "P-1", "property": "surface energy and band edges", "of": {"face": "(0 1 0)", "termination": "O, with 2 H at 0.88 Å beneath it as cut"}, "method": {"name": "r²SCAN+rVV10 on a slab, with HSE06 for the band edges that are marked so", "program": "dft", "known_error": "In our tests on ten faces, ionisation energies were on average 0.4 eV off in HSE06 and 0.8 in r²SCAN, and up to 1.1 and 1.7 too low (MgO), and seven faces' affinities 0.3 and 0.4 eV off on average, and up to 0.9 and 1.2; the surface energy is untested."}, "notes": ["The cut isn't flat, but goes round some atoms.", "The slab is bare and stoichiometric. A learned potential (PET-OMat) chose its cut and starting positions, from which r²SCAN+rVV10 relaxed it, with its middle held. A reconstruction may have been missed.", "The remaining notes are on the crystal's structure and ground state.", "The gap in r²SCAN+rVV10 is typically 20 to 30% too narrow, by our tests."], "caution": "Some of these results are doubtful; see the notes after them.", "structure": {"cell": {"a": 6.189, "b": 8.116, "c": 9.876, "alpha": 111.6, "beta": 93.8, "gamma": 93.27}, "sites": [["La", "2i", 0.2391, 0.3524, 0.044], ["H", "2i", 0.3184, 0.9284, 0.6044], ["H", "2i", 0.3267, 0.3293, 0.4507], ["H", "2i", 0.3262, 0.8132, 0.334], ["H", "2i", 0.31, 0.7901, 0.9344], ["H", "2i", 0.4067, 0.9283, 0.0837], ["C", "2i", 0.0042, 0.194, 0.4074], ["C", "2i", 0.0066, 0.6788, 0.2887], ["C", "2i", 0.1805, 0.8469, 0.533], ["C", "2i", 0.1818, 0.3562, 0.6478], ["C", "2i", 0.1835, 0.2966, 0.4967], ["C", "2i", 0.1849, 0.7834, 0.3831], ["C", "2i", 0.3836, 0.4485, 0.7389], ["O", "2i", 0.0214, 0.6112, 0.1457], ["O", "2i", 0.0732, 0.7401, 0.8303], ["O", "2i", 0.1321, 0.0453, 0.8457], ["O", "2i", 0.2359, 0.1045, 0.1839], ["O", "2i", 0.4245, 0.4255, 0.8603], ["O", "2i", 0.4378, 0.8202, 0.0058], ["O", "2i", 0.4821, 0.4598, 0.2987], ["S", "2i", 0.0097, 0.1198, 0.2184]], "relaxed_in": "r²SCAN+rVV10", "starting_structure": "a measured one from the Crystallography Open Database", "slab": {"atoms": 126, "thickness_A": 22.6, "surface_cell": {"a": 6.19, "b": 9.88, "gamma": 86.2}}}, "values": {"surface_energy_J_per_m2": 0.31, "ionisation_energy_eV": 6.73, "electron_affinity_eV": 3.3, "ionisation_energy_hse06_eV": 7.17, "electron_affinity_hse06_eV": 2.93, "gap_at_face_eV": 3.42, "tensile_surface_stress_averaged_over_directions_N_per_m": 0.5, "outer_atoms_move_out_from_slab_middle_A": {"O": -0.2}}, "ground_state": {"method": "r²SCAN+rVV10", "program": "dft", "energy_above_hull_meV_per_atom": 159, "magnetic_order": "none"}, "notes_on_the_results": {"notes": ["Relaxing moves H atoms by up to 1.4 Å, so the values are of a face that has rearranged, and may no longer end as it was cut.", "The cut breaks 3.3 La–O (2.56 Å) bonds per nm², besides 3.3 H···O (1.85 Å) hydrogen bonds, for the two new faces together."]}, "run_times": {"this_property": ["The learned potential PET-OMat, first guess at the structure, which DFT may not use (42 atoms): 34 s on 4 vCPUs (AMD EPYC).", "The learned potential PET-OMat, screening and relaxations of candidate slabs, 4 runs: from 4.9 min (at most 128 atoms, 1 face) to 25 min (at most 128 atoms, 14 faces) on 16 vCPUs (AMD EPYC), summing to 47 min.", "r²SCAN+rVV10 relaxation in a fixed cell, 7 runs (cell with vacuum): from 60 s (84 atoms, 4 k-points, 11 steps) to 4.0 min (126 atoms, 4 k-points, 32 steps) on 16 vCPUs (Intel Xeon), summing to 13 min.", "r²SCAN+rVV10 single point, 13 runs: from 8 s (42 atoms, 36 k-points) to 2.4 min (210 atoms, 9 k-points, cell with vacuum) on 16 vCPUs (Intel Xeon), summing to 9.6 min.", "r²SCAN+rVV10 single point with band energies, 5 runs: from 5 s (42 atoms, 18 k-points, bands at 1 k-point) to 4.9 min (210 atoms, 9 k-points, bands at 14 k-points, cell with vacuum) on 16 vCPUs (Intel Xeon), summing to 8.5 min.", "HSE06 single point with band energies (42 atoms, 18 k-points, bands at 2 k-points): 35 s on 16 vCPUs (Intel Xeon).", "HSE06 single point, 3 runs (4 k-points, cell with vacuum): from 2.0 min (84 atoms) to 3.1 min (126 atoms) on 16 vCPUs (Intel Xeon), summing to 7.7 min.", "Together these used 23 vCPU-hours.", "These runs were for 4 cuts of its faces together."]}}